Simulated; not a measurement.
{"formula": "C22H16Ag4N14O12", "space_group": "P-1", "property": "relaxed structure and formation energy", "method": {"name": "r²SCAN+rVV10", "program": "dft", "known_error": "On molecular and organic crystals with hydrogen in our tests, none with a Hubbard U, it put 14 formation energies 0.1 eV per atom below their measured enthalpies, and made volumes 5% too small, on average. Its competing phases and elements may have used any of our builds. Put on one zero, their energies agreed within 0.13 meV per atom in nine of ten, but about one magnetic run in fifty ended in another state."}, "notes": ["The hull is built from a list of measured and predicted phases of these elements, in the same method. Most of those were relaxed by a learned potential and then loosely by DFT, which in a few left the potential's cell as it was.", "In our tests the cohesive energies of 22 transition metals missed by 0.4 eV per atom on average, and a compound carries its elements' errors in proportion.", "The formation energy leaves out zero-point energy, which matters with so much hydrogen, and in our tests those of compounds rich in N–H bonds lay 0.06 to 0.19 eV per atom below their measured enthalpies.", "An organic compound can lie far above the hull and still keep, since its bonds change only over high barriers.", "The groups are judged by their atoms' distances, and leave out bonds to metals.", "A label such as Ag1 counts that element's sites, in the structure's order.", "The formation energy is relative to fcc Ag, graphite, O₂ molecules, N₂ molecules and H₂ molecules.", "Our list of phases has no other structure of this formula, so none was compared.", "r²SCAN+rVV10 puts Cu's and Ag's filled d levels too high, so such a compound's gap is typically 0.6 to 1.1 eV too narrow, and can close."], "structure": {"cell": {"a": 6.54, "b": 10.419, "c": 11.444, "alpha": 64.71, "beta": 88.67, "gamma": 72.2}, "sites": [["Ag", "2i", 0.1327, 0.2982, 0.4444], ["Ag", "2i", 0.2535, 0.4675, 0.5594], ["C", "2i", 0.1751, 0.8901, 0.411], ["C", "2i", 0.2226, 0.7995, 0.6336], ["C", "2i", 0.2304, 0.4314, 0.1703], ["C", "2i", 0.2451, 0.174, 0.7648], ["C", "2i", 0.2475, 0.0845, 0.9985], ["C", "2i", 0.254, 0.3359, 0.8575], ["C", "2i", 0.2588, 0.5836, 0.2677], ["C", "2i", 0.2664, 0.6748, 0.0354], ["C", "2i", 0.32, 0.9669, 0.3962], ["C", "2i", 0.3688, 0.8732, 0.6268], ["C", "2i", 0.4222, 0.9596, 0.5058], ["O", "2i", 0.2036, 0.3171, 0.1755], ["O", "2i", 0.239, 0.1445, 0.6718], ["O", "2i", 0.2493, 0.9848, 0.1072], ["O", "2i", 0.26, 0.4569, 0.8489], ["O", "2i", 0.2736, 0.6121, 0.3626], ["O", "2i", 0.2796, 0.7718, 0.9291], ["N", "2i", 0.1263, 0.8069, 0.5276], ["N", "2i", 0.2379, 0.4554, 0.2781], ["N", "2i", 0.2445, 0.0652, 0.888], ["N", "2i", 0.2493, 0.2231, 0.9785], ["N", "2i", 0.2514, 0.3082, 0.7522], ["N", "2i", 0.2544, 0.5397, 0.0525], ["N", "2i", 0.2601, 0.6944, 0.1466], ["H", "2i", 0.0933, 0.8962, 0.3271], ["H", "2i", 0.1786, 0.733, 0.7265], ["H", "2i", 0.2472, 0.9617, 0.8976], ["H", "2i", 0.2424, 0.2491, 0.0565], ["H", "2i", 0.2521, 0.5181, 0.9726], ["H", "2i", 0.2669, 0.7952, 0.1392], ["H", "2i", 0.3489, 0.032, 0.2987], ["H", "2i", 0.4375, 0.8625, 0.7165]], "relaxed_in": "r²SCAN+rVV10", "before_relaxation": {"source": "a measured one from the Crystallography Open Database", "space_group": "P-1", "cell": {"a": 6.748, "b": 10.492, "c": 11.499, "alpha": 64.74, "beta": 87.56, "gamma": 74}, "sites": [["Ag", "2i", 0.1349, 0.292, 0.4467], ["Ag", "2i", 0.2577, 0.4694, 0.5633], ["C", "2i", 0.1787, 0.8914, 0.4142], ["C", "2i", 0.222, 0.7999, 0.6332], ["C", "2i", 0.2314, 0.4314, 0.1734], ["C", "2i", 0.239, 0.1772, 0.7649], ["C", "2i", 0.2475, 0.0861, 0.9979], ["C", "2i", 0.2511, 0.3374, 0.8586], ["C", "2i", 0.2594, 0.5821, 0.2715], ["C", "2i", 0.2654, 0.6748, 0.0397], ["C", "2i", 0.3227, 0.9678, 0.3982], ["C", "2i", 0.368, 0.8723, 0.6259], ["C", "2i", 0.4229, 0.9593, 0.5062], ["O", "2i", 0.2086, 0.3168, 0.1786], ["O", "2i", 0.2311, 0.1492, 0.6726], ["O", "2i", 0.253, 0.987, 0.1052], ["O", "2i", 0.2576, 0.4563, 0.8509], ["O", "2i", 0.2745, 0.6099, 0.366], ["O", "2i", 0.2768, 0.7718, 0.9345], ["N", "2i", 0.1269, 0.8083, 0.5292], ["N", "2i", 0.2386, 0.4542, 0.2817], ["N", "2i", 0.2406, 0.0692, 0.8875], ["N", "2i", 0.2471, 0.224, 0.9783], ["N", "2i", 0.2465, 0.3105, 0.7528], ["N", "2i", 0.2523, 0.5407, 0.0561], ["N", "2i", 0.2634, 0.6918, 0.1515], ["H", "2i", 0.1146, 0.8984, 0.3408], ["H", "2i", 0.1881, 0.7423, 0.7143], ["H", "2i", 0.2368, 0.9849, 0.8946], ["H", "2i", 0.2442, 0.2418, 0.0448], ["H", "2i", 0.2574, 0.5233, 0.9893], ["H", "2i", 0.2648, 0.7758, 0.1463], ["H", "2i", 0.3529, 0.0247, 0.3157], ["H", "2i", 0.4296, 0.8629, 0.701]]}}, "values": {"formation_energy_eV_per_atom": -0.432, "energy_above_hull_meV_per_atom": 107, "cohesive_energy_eV_per_atom": 5.15, "band_gap_eV": 2.65, "gap_is_direct": true, "least_direct_gap_eV": 2.65, "density_g_per_cm3": 2.74, "volume_Å3_per_atom": 9.79, "magnetic_order": "none", "covalent_groups_of_non_metals_per_formula_unit": {"C10H8N2": 1, "C3H2N3O3": 4}, "dimensions_of_bonding": 1, "is_polar": false, "nearest_neighbours_Å": {"N–H": 1.03, "C–H": 1.08, "C–O": 1.23, "C–N": 1.34, "C–C": 1.38, "Ag–N": 2.12}, "neighbours": {"Ag1": "2 N at 2.18 and 2.23 Å, 1 O at 2.38 Å and 2 Ag at 2.89 and 2.91 Å [AgN₂O, flat, with angles of 85, 135 and 140°]", "Ag2": "1 N at 2.12 Å, 3 O (1 at 2.14, 1 at 3.00 and 1 at 3.08 Å) and 2 Ag at 2.89 and 2.91 Å [AgNO₃, with angles of 48 to 175°; 1 more O at 3.27 Å]", "C1 and C2": "1 H at 1.08 Å, 1 N at 1.34 Å and 1 C at 1.38 Å (N–C–C 123°)", "C3, C4, C5, C6, C7 and C8": "1 O at 1.23 to 1.25 Å and 2 N at 1.34 to 1.39 Å", "C9 and C10": "1 H at 1.08 Å and 2 C at 1.38 to 1.40 Å (C–C–C 120°)", "C11": "3 C (2 at 1.40 and 1 at 1.48 Å)", "O1, O3, O4 and O6": "1 C at 1.23 Å", "O2": "1 C at 1.23 Å and 1 Ag at 2.38 Å (C–O–Ag 133°)", "O5": "1 C at 1.25 Å and 2 Ag at 2.14 and 3.00 Å", "N1, N2 and N5": "2 C at 1.34 to 1.36 Å (118 to 121° apart) and 1 Ag at 2.12 to 2.23 Å", "N3, N4, N6 and N7": "1 H at 1.03 Å and 2 C at 1.36 to 1.39 Å (C–N–C 123 to 124°)", "H1, H2, H7 and H8": "1 C at 1.08 Å", "H3, H4, H5 and H6": "1 N at 1.03 Å, facing 1 O at 1.77 to 1.82 Å (N–H···O 172 to 173°)"}, "shortest_distances_of_other_pairs_Å": {"Ag–C": 2.97}, "lowest_mixture_of_other_formulas": [{"formula": "C3H3O3N3", "space_group": "C2/c", "share_of_atoms": 0.353, "formation_energy_eV_per_atom": -0.711, "structure_is_from": "the Materials Project"}, {"formula": "NH4HCO3", "space_group": "Pccn", "share_of_atoms": 0.294, "formation_energy_eV_per_atom": -0.965, "structure_is_from": "the Materials Project"}, {"formula": "C", "share_of_atoms": 0.206}, {"formula": "N2", "space_group": "P4_2/mnm", "share_of_atoms": 0.088, "formation_energy_eV_per_atom": -0.047, "structure_is_from": "the Materials Project"}, {"formula": "Ag", "share_of_atoms": 0.059}], "energy_above_that_mixture_meV_per_atom": 107}, "measured": ["Measured at an unlisted temperature: a = 6.748 Å, b = 10.492 Å, c = 11.499 Å, α = 64.74°, β = 87.56° and γ = 74.00° (Zhang et al., CrystEngComm, 2007; COD 7202840). The relaxed volume is 5.5% smaller. In the measured cell, the relaxed fractional coordinates put every atom but H within 0.07 Å of its measured place, and every H within 0.23 Å. A measured place of H is often rough, above all where it was found with X-rays, which hardly see H and put it too near the atom that it is bonded to."], "notes_on_the_results": {"notes": ["DFT reaches this structure both by itself and after a learned potential has taken the relaxation's first steps. No distortion of lower symmetry was looked for, except any that an order of spins or orbitals brings, so the crystal may be unstable against one.", "Its volume ends 6% smaller than in the measured structure from which it began. The calculation leaves out thermal and zero-point expansion.", "Through its 1 O and 2 N, Ag1 shares a corner with 1 Ag (Ag–O–Ag 62°). Through its 3 O and 1 N, Ag2 shares an edge with 1 Ag, and a corner with 1 Ag (Ag–O–Ag 62°). That count leaves out C.", "The strongest bonds, judged by their lengths, form chains, and the shortest contact between those is O–H at 1.77 Å. Between atoms other than H it is O–N at 2.79 Å.", "No moments survive from a start with parallel spins.", "The band gap is direct, at the zone-boundary point k = (0.5, 0.5, 0). Here k is in the reciprocal axes of the conventional cell."]}, "run_times": {"relaxation_and_ground_state": ["The learned potential PET-MAD, first guess at the structure, which DFT may not use (68 atoms): 53 s on 4 vCPUs (AMD EPYC).", "r²SCAN+rVV10 single point, 2 runs (68 atoms, 18 k-points, spin-polarised): 19 s each on 16 vCPUs (AMD EPYC).", "r²SCAN+rVV10 relaxation, 5 runs (68 atoms): from 14 s (18 k-points, 2 steps) to 59 s (18 k-points, 14 steps) on 16 vCPUs (AMD EPYC), summing to 2.5 min.", "r²SCAN+rVV10 single point with band energies, 2 runs (68 atoms, 18 k-points): 11 s (bands at 30 k-points) and 38 s (bands at 81 k-points) on 16 vCPUs (AMD EPYC).", "Together these used 66 vCPU-minutes."]}}